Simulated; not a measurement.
{"formula": "MgIr2Zn6", "space_group": "R-3m", "property": "Mössbauer parameters", "of": {"nucleus": "193Ir"}, "method": {"name": "r²SCAN", "program": "dft", "known_error": "These runs use's own PAW data, which differ from the ground state's."}, "notes": ["Spin–orbit coupling is left out, which can move the gradients at and beside Ir. In our tests it moved some heavy elements' by next to nothing, and Bi's in Bi₂Se₃ by over half."], "structure": {"cell": {"a": 7.326, "c": 8.093}, "sites": [["Mg", "3a", 0, 0, 0], ["Ir", "6c", 0, 0, 0.3233], ["Zn", "18g", 0.3286, 0, 0.5]], "relaxed_in": "r²SCAN", "starting_structure": "a calculated one from the Alexandria database"}, "values": {"sites": {"Ir": {"isomer_shift_mm_per_s": -1.08, "quadrupole_splitting_mm_per_s": -1.24, "Vzz_1e21_V_per_m2": -8.03, "asymmetry": 0, "Vzz_axis": "along c (along its bonds to Ir and Mg)"}}}, "ground_state": {"method": "r²SCAN", "program": "dft", "energy_above_hull_meV_per_atom": 96, "magnetic_order": "none"}, "notes_on_the_results": {"notes": ["The parameters are for atoms at rest. Velocities are for the γ ray of 73 keV. The splitting has the sign of eQVzz, for the ground level's tabulated quadrupole moment Q of +751 mb (Stone, IAEA, INDC(NDS)-0833, 2021).", "By Löwdin's projections in the DFT code, Ir's d orbitals hold 8.57 electrons, and dxy + dx²−y² − (dxz + dyz)/2 − dz² is +0.07, with z along the axis of Vzz. These counts move charge from anions to cations, so they compare only between sites with like neighbours, and to about 0.03 electron. A positive imbalance makes Vzz more positive, but uneven p orbitals, which aren't counted, often outweigh it.", "The isomer shift is against Ir metal, from the density at the nucleus by a straight line that is fitted to the measured shifts of 7 sites. So few sites make the known error itself unsure, and five of them are complex ions, which we calculated in salts of our own choice."]}, "run_times": {"this_property": ["r²SCAN single point with electric field gradients (9 atoms, 3,456 k-points): 49 s on 4 vCPUs (Intel Xeon).", "r²SCAN single point with electric field gradients on a coarser k-mesh as a check (9 atoms, 1,568 k-points): 64 s on 4 vCPUs (Intel Xeon).", "r²SCAN single point (9 atoms, 864 k-points): 46 s on 4 vCPUs (Intel Xeon).", "Together these used 11 vCPU-minutes."]}}